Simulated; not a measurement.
{"formula": "ScFeRuP2", "space_group": "I-4m2", "property": "optical response and colour of a metal", "method": {"name": "r²SCAN", "program": "dft", "known_error": "In our tests on 21 metals, its reflectance near 633 nm missed the measured one by 4 percentage points in the median, but by 19 to 28 in copper, TiN and AuAl₂, and in an earlier test by 38 in VN."}, "notes": ["The spectrum is that of independent particles, without local fields or spin–orbit coupling. The free electrons' damping isn't calculated, but taken as 0.1 eV. The transitions between bands are smeared by 0.1 eV, and their lifetimes, which would smooth peaks and dips, are left out.", "A reflectance is a flat surface's at normal incidence, and the colour is that of its mirror reflection in daylight. They and ε are means over polarisations. The film is free-standing and has that mean ε, and the sunlight is AM1.5G. The sphere is far smaller than the wavelength, and a value for a range is a mean over photon energy. The dip is the lowest clear local minimum from 390 to 750 nm, and its place is only rough.", "The lowest plasmon is taken as the first energy at which ε₁ rises through zero with an ε₂ under 2, or under 5 if that zero is sharp. The strongest peak of energy loss can lie far higher. Over 8 eV ε₁ often grazes zero, so the plasmon can be many eV wide, and another zero could have counted. Its energy hasn't been tested against measurement.", "The remaining notes are on the crystal's structure and ground state.", "r²SCAN puts the magnetic metals Cr, Fe and Co too low in energy beside many of their compounds, so one that has been made can seem unstable, most of all where that element is among its competing phases."], "structure": {"cell": {"a": 3.864, "c": 9.193}, "sites": [["Sc", "2a", 0, 0, 0], ["Fe", "2c", 0, 0.5, 0.25], ["Ru", "2d", 0, 0.5, 0.75], ["P", "4e", 0, 0, 0.3764]], "relaxed_in": "r²SCAN", "starting_structure": "a calculated one from the Alexandria database"}, "values": {"unscreened_plasma_energy_of_free_electrons_eV": 4.05, "least_unscreened_plasma_energy_over_polarisations_eV": 3.53, "polarisation_of_plasmon_and_onset": "along c", "lowest_plasmon_eV": 20.19, "interband_onset_eV": null, "reflectance_percent": {"450 nm": 45, "550 nm": 42, "633 nm": 42, "650 nm": 45}, "permittivity_at_633_nm": {"ε1": 3.1, "ε2": 14}, "dip_in_reflectance": {"wavelength_nm": 490, "reflectance_percent": 40}, "interband_ε2": {"0.5 eV": 30, "0.75 eV": 30, "1 eV": 29, "1.25 eV": 20, "1.5 eV": 20, "2 eV": 13, "3 eV": 13, "5 eV": 11}, "colour_CIELAB": {"L*": 70, "a*": 2, "b*": -2, "C*": 3}, "sunlight_absorbed_by_an_opaque_piece_percent": 48, "daylight_through_a_10_nm_film_percent": 32, "width_of_hyperbolic_range_eV": 0.0, "absorption_of_a_small_sphere_in_water_um2_per_um3": {"400 to 700 nm": 14, "700 to 1350 nm": 6.3}, "mean_interband_ε2_from_800_to_2500_nm": 26}, "ground_state": {"method": "r²SCAN", "program": "dft", "energy_above_hull_meV_per_atom": 55, "magnetic_order": "none"}, "notes_on_the_results": {"notes": ["The free electrons' plasma energy is 4.05 eV (3.5 across c and 4.9 along c). The plasmon is given for light polarised along c, where the crystal conducts best. That polarisation's ε₁ first rises through zero at 1.92 eV, but with an ε₂ of 5.9 that is too damped to count as a plasmon. The lowest zero that is sharp, or has little loss, is the plasmon at 20.19 eV.", "For light polarised along c, the ε₂ of the transitions between bands is already over 1 at 0.3 eV, the lowest energy that is looked at, so no onset is given. A clear window, in which it stays under 1 just above the plasmon, is looked for only where the plasmon lies under 5 eV.", "At 633 nm, by axis, ε is 4.1 + 18i across c and 1.0 + 5.8i along c. Depending on the polarisation, it reflects 49% across c and 30% along c, a contrast of 19 points.", "Between 0.5 and 5 eV, a small sphere of it in water absorbs with its most prominent peak at 1.88 eV, where its cross-section for each volume is 15 μm² per μm³ and ε is −1.2 + 6.3i for the polarisation that absorbs most. By 5 eV that cross-section has risen further, to 41. The sphere's plasmon needs ε₁ near −3.5 and a small ε₂.", "From 0.65 eV to 1.92 eV, ε₁ is negative for one polarisation and positive for another, and that is the widest of several such stretches. But to count as hyperbolic it has to be larger in size than ε₂ in both, and no such range is 0.05 eV wide. Within that stretch it comes nearest at 1.36 eV, where ε is 10 + 23i across c and −13 + 14i along c."]}, "run_times": {"this_property": ["r²SCAN single point with independent-particle optics (5 atoms, 864 k-points, 65 bands, k·p interpolation between the k-points): 24 s on 4 vCPUs (AMD EPYC)."]}}